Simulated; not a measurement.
{"formula": "Zn2CrSbO6", "space_group": "P2_1/m", "property": "orbital make-up of the electronic states", "method": {"name": "r²SCAN+U (U = 1 eV on Cr), with Löwdin's projections of the states", "program": "our DFT code", "known_error": "In our tests on eleven compounds of Cr to Ni, VASP's U, which acts on other orbitals than our DFT code's, gave the d states 1 to 9 points more of the valence edge, in one made the lowest empty state another band's, and moved the d states' centre up by up to 0.4 eV and the anion's p down by up to 0.6 in the five where those were compared, while another choice of orbitals often changes a share by 10 to 60% of itself."}, "notes": ["Our DFT code projects the states on free atoms' orbitals, made orthogonal by Löwdin's method, and our own script averages over energy, so counts and shares are approximate.", "A shell's centre is the mean energy of the middle 80% of its filled states, over all its element's atoms, and its marks are the means around their 10% and 90% points. Its count includes its share of the bonds, so a formally empty shell has one too.", "What a shell has below the lowest energy that is counted, as in the 2s bands of N, O and F, is left out, so its count can be short.", "In our tests against measurement (in arXiv:1505.05245 and arXiv:2007.11150), r²SCAN put the d states of Zn and Cd 1.6 to 3.2 eV too high.", "Energies are from the valence-band top, and states are counted down to −12 eV, or −17 for Zn 3d and Sb 5s. A shell may have gaps between its marks, so its centre is a mean and needn't be a level. Weight in a distant band can pull a mark far out, and the centre too.", "The U lowers the filled states of the shell that it acts on and raises the empty ones, so these figures depend on its size.", "The shares of the highest filled and the lowest empty state are means over any states that are degenerate with them. Those within 0.3 eV can differ, since a flatter band nearby can outweigh that state.", "These states are calculated without spin–orbit coupling, which would split Sb 5p.", "The remaining notes are on the crystal's structure and ground state.", "In our tests on oxides, the gap in r²SCAN with a U missed measured ones by 0.5 eV on average, and was about as often too wide as too narrow.", "r²SCAN+U can choose the wrong magnetic order, or give one to a crystal that really has none."], "caution": "Some of these results are doubtful; see the notes after them.", "values": {"filled_shells": {"Zn 3d": {"electrons_per_atom": 9.9, "centre_eV": -5.17, "lower_mark_eV": -6.1, "upper_mark_eV": -3.2}, "Cr 3d": {"electrons_per_atom": 4.1, "centre_eV": -2.13, "lower_mark_eV": -5.5, "upper_mark_eV": -0.2}, "Sb 5s": {"electrons_per_atom": 0.7, "centre_eV": -9.17, "lower_mark_eV": -9.8, "upper_mark_eV": -6.3}, "Sb 5p": {"electrons_per_atom": 1.1, "centre_eV": -5.92, "lower_mark_eV": -7.4, "upper_mark_eV": -3.3}, "O 2p": {"electrons_per_atom": 5.1, "centre_eV": -3.5, "lower_mark_eV": -6.6, "upper_mark_eV": -1.2}}, "shares_within_0.3_eV_of_the_valence_band_top_percent": {"Cr 3d": 51, "O 2p": 42, "Zn 3d": 2, "the rest": 4}, "shares_within_0.3_eV_of_the_conduction_band_bottom_percent": {"Sb 5s": 20, "O 2p": 19, "Cr 3d": 11, "the rest": 49}, "shares_of_the_highest_filled_state_percent": {"Cr 3d": 54, "O 2p": 39, "Zn 3d": 2, "the rest": 6}, "shares_of_the_lowest_empty_state_percent": {"Sb 5s": 18, "O 2p": 16, "Cr 3d": 10, "the rest": 56}, "other_spins_edge_below_the_valence_band_top_eV": 0.93, "other_spins_edge_above_the_conduction_band_bottom_eV": 0.01, "top_and_bottom_have_opposite_spins": false}, "structure": {"cell": {"a": 5.16, "b": 7.596, "c": 5.227, "beta": 90.01}, "sites": [["Zn", "2e", 0.0116, 0.25, 0.4462], ["Zn", "2e", 0.518, 0.25, 0.9798], ["Cr", "2a", 0, 0, 0], ["Sb", "2d", 0.5, 0, 0.5], ["O", "2e", 0.6293, 0.25, 0.5761], ["O", "2e", 0.8866, 0.25, 0.0773], ["O", "4f", 0.1792, 0.0665, 0.6765], ["O", "4f", 0.3284, 0.0666, 0.1811]], "relaxed_in": "r²SCAN+U (U = 1 eV on Cr)", "starting_structure": "a calculated one from the Alexandria database"}, "ground_state": {"method": "r²SCAN+U", "program": "our DFT code", "energy_above_hull_meV_per_atom": 93, "magnetic_order": "ferromagnetic", "kind_of_order_is_decided_in_this_method": false}, "notes_on_the_results": {"notes": ["The rest of the states lies in shells that aren't named, such as most elements' outer s, or in no orbital, as between the atoms. At the conduction-band bottom it is so large that the named shells are a poor description. Most metals' empty p shells aren't projected on, so their neighbours' counts and shares take in part of that weight.", "The remaining notes are on the crystal's structure and ground state.", "The magnetic order is undecided, since the lowest states are too close to rank with confidence.", "The gap depends on the order: in r²SCAN+U and on the same k-points, another state, with opposed spins and no net moment, has a gap that is 0.08 eV wider."]}, "run_times": {"this_property": ["Our DFT code, r²SCAN+U single point with density of states (20 atoms, 100 k-points, 968-point k-mesh for the density of states, spin-polarised): 72 s on 16 vCPUs (AMD EPYC)."]}}